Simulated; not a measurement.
{"formula": "ScIr5", "space_group": "Cmmm", "property": "plasma frequency and Fermi velocity", "method": {"name": "r²SCAN", "program": "The DFT code and BoltzTraP2 26.3.1", "known_error": "In our tests on 28 metals, its plasma frequencies missed the measured ones by 13% in the median and were mostly too high, most of all in the magnets Fe and FeSn, at 1.7 and 2.6 times the measured."}, "notes": ["BoltzTraP2 interpolated the bands from 2508 irreducible k-points. The sums over the Fermi surface are at 300 K, without spin–orbit coupling. The plasma frequency is Drude's, unscreened. All electrons are taken to have one mean free path λ, which isn't calculated. Correlations that make electrons heavier are left out."], "structure": {"cell": {"a": 3.876, "b": 11.876, "c": 3.86}, "sites": [["Sc", "2a", 0, 0, 0], ["Ir", "2c", 0.5, 0, 0.5], ["Ir", "4i", 0, 0.3288, 0], ["Ir", "4j", 0, 0.1711, 0.5]], "relaxed_in": "r²SCAN", "starting_structure": "a calculated one from the Alexandria database"}, "values": {"plasma_frequency_eV": 4.95, "rms_fermi_velocity_1e5_m_per_s": 4.12, "resistivity_times_mean_free_path_1e-16_ohm_m2": 8.94, "lowest_plasma_frequency_eV": 3.92, "highest_plasma_frequency_eV": 5.67, "resistivity_times_mean_free_path_along_best_axis_1e-16_ohm_m2": 7.08, "resistivity_times_mean_free_path_along_worst_axis_1e-16_ohm_m2": 12.9}, "ground_state": {"method": "r²SCAN", "program": "dft", "energy_above_hull_meV_per_atom": 56, "magnetic_order": "none"}, "notes_on_the_results": {"notes": ["The plasma frequency is 5.67 eV along a, 5.11 along c and 3.92 along b, with a root mean square of 4.95. On their own k-mesh, these sums have 0.82 states per eV and atom at the Fermi level.", "The resistivity times λ is 7.08 × 10⁻¹⁶ Ω m² along a, 8.58 along c and 12.9 along b, with a harmonic mean of 8.94."]}, "run_times": {"this_property": ["r²SCAN single point with band energies, 4 runs (6 atoms, 480 k-points): from 16 s (bands at 149 k-points) to 26 s (bands at 320 k-points) on 4 vCPUs (AMD EPYC), summing to 90 s.", "r²SCAN single point with band energies, 4 runs (6 atoms, 480 k-points): from 9 s (bands at 375 k-points) to 14 s (bands at 1,254 k-points) on 16 vCPUs (AMD EPYC), summing to 44 s.", "BoltzTraP2, band interpolation and Boltzmann transport, 4 runs (6 atoms): from 5 s (7 bands, 149 irreducible k-points) to 41 s (8 bands, 2,508 irreducible k-points) on 4 vCPUs (AMD EPYC), summing to 62 s.", "Together these used 22 vCPU-minutes."]}}